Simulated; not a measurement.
{"formula": "Zn(NO3)2", "space_group": "R-3", "property": "electronic permittivity and Born charges", "method": {"name": "HSE06 perturbation theory, with the ions held, on the structure from r²SCAN", "program": "dft", "known_error": "In our tests of HSE06 on 19 crystals without moments, the electronic permittivity was typically 2% from the measured one, and at worst 35% too low."}, "notes": ["The indices and the reflectance, at normal incidence, hold well below the gap and above the vibrations, and the polarisability is by Clausius and Mossotti's relation. A single permittivity is a mean over directions, and the single index and the reflectance follow from the mean electronic permittivity. The principal indices are listed lowest first, and the birefringence is their spread.", "Tensors have x along a and y in the plane of a and b, and a Born tensor is that of the atom at its site's listed position, with a row for each direction of the field. An element's sites are numbered in the structure's order.", "The structure's stability wasn't tested in HSE06.", "The remaining notes are on the crystal's structure and ground state.", "The gap in r²SCAN is typically 20 to 30% too narrow, by our tests."], "values": {"electronic_permittivity": 2.65, "refractive_index": 1.63, "principal_refractive_indices": [1.61, 1.638, 1.638], "birefringence": 0.028, "reflectance_below_the_gap": 0.057, "electronic_polarisability_Å3_per_formula_unit": 8.6, "electronic_permittivity_tensor": [[2.68, 0, 0], [0, 2.68, 0], [0, 0, 2.59]], "born_charges_e": [{"site": "Zn1", "mean": 2.67, "tensor": [[2.77, -0.22, 0], [0.22, 2.77, 0], [0, 0, 2.47]]}, {"site": "Zn2", "mean": 2.63, "tensor": [[2.48, -0.14, -0.1], [0.76, 2.62, 0.17], [-0.14, 0.06, 2.79]]}, {"site": "N1", "mean": 2.21, "tensor": [[3.17, 0.36, 0], [-0.36, 3.17, 0], [0, 0, 0.3]]}, {"site": "N2", "mean": 2.17, "tensor": [[1.9, -0.72, 1.12], [-1.47, 2.2, 0.2], [0.68, 1.29, 2.4]]}, {"site": "O1", "mean": -1.17, "tensor": [[-1.08, 0.54, 0], [0.56, -2.05, 0.01], [-0.02, 0, -0.37]]}, {"site": "O2", "mean": -1.15, "tensor": [[-1.35, -0.51, 0.74], [-0.27, -0.74, 0.54], [0.48, 0.64, -1.36]]}, {"site": "O3", "mean": -1.18, "tensor": [[-0.91, -0.27, 0.67], [-0.2, -0.78, -0.02], [0.91, 0.24, -1.84]]}, {"site": "O4", "mean": -1.17, "tensor": [[-1.07, 0.79, -0.05], [0.92, -1.7, -0.26], [0.07, -0.45, -0.74]]}]}, "structure": {"cell": {"a": 10.478, "c": 12.803}, "sites": [["Zn", "3a", 0, 0, 0], ["Zn", "9e", 0.5, 0, 0], ["N", "6c", 0, 0, 0.335], ["N", "18f", 0.0447, 0.2748, 0.1171], ["O", "18f", 0.0085, 0.8854, 0.6649], ["O", "18f", 0.014, 0.6373, 0.6198], ["O", "18f", 0.0322, 0.6043, 0.1427], ["O", "18f", 0.0685, 0.1692, 0.1146]], "relaxed_in": "r²SCAN", "starting_structure": "a guess, made by putting other elements into another crystal's structure, and relaxing or resizing it with learned potentials"}, "ground_state": {"method": "r²SCAN", "program": "dft", "energy_above_hull_meV_per_atom": 0, "magnetic_order": "none"}, "run_times": {"this_property": ["HSE06 single point (36 atoms, 2×2×2 k-mesh): 15 s on 16 vCPUs (Intel Xeon).", "HSE06 DFPT permittivity and Born charges with their ground state (36 atoms, 2×2×2 k-mesh, further k-points of its own for the field's response): 90 s on 16 vCPUs (Intel Xeon).", "Together these used 28 vCPU-minutes."]}}